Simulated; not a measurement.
{"formula": "Sc2CBi", "space_group": "R-3m", "property": "orbital make-up of the electronic states", "method": {"name": "r²SCAN, with Löwdin's projections of the states", "program": "our DFT code", "known_error": "In our tests on 61 crystals, our DFT code and VASP agreed within 0.05 eV on a centre and 1 point on a share nine times in ten, but another choice of orbitals often changes a share by 10 to 60% of itself, and typically moves a centre by 0.1 eV, or by 0.3 for an early metal's d and 0.7 for a metal's p."}, "notes": ["Our DFT code projects the states on free atoms' orbitals, made orthogonal by Löwdin's method, and our own script averages over energy, so counts and shares are approximate.", "A shell's centre is the mean energy of the middle 80% of its filled states, over all its element's atoms, and its marks are the means around their 10% and 90% points. Its count includes its share of the bonds, so a formally empty shell has one too.", "Energies are from the Fermi level, and states are counted down to −17 eV. A shell may have gaps between its marks, so its centre is a mean and needn't be a level. Weight in a distant band can pull a mark far out, and the centre too.", "Densities of states are of both spins, and are converged to about 5%, except beside narrow peaks and in dips. Those at the Fermi level are averaged over about 0.1 eV, so beside a steep edge they take in its tail.", "The rest of the states lies in shells that aren't named, such as most elements' outer s, or in no orbital, as between the atoms. Most metals' empty p shells aren't projected on, so their neighbours' counts and shares take in part of that weight.", "The d shell of Sc is wide enough to take in part of the neighbours' states, so its weight in the filled states and at the Fermi level can be too high.", "These states are calculated without spin–orbit coupling, which would split Bi 6p."], "caution": "The crystal's structure or ground state is in some doubt; see the notes after the results.", "structure": {"cell": {"a": 3.452, "c": 21.949}, "sites": [["Sc", "6c", 0, 0, 0.2798], ["C", "3a", 0, 0, 0], ["Bi", "3b", 0, 0, 0.5]], "relaxed_in": "r²SCAN", "starting_structure": "a calculated one from the Alexandria database"}, "values": {"filled_shells": {"Sc 3d": {"electrons_per_atom": 1.8, "centre_eV": null, "lower_mark_eV": null, "upper_mark_eV": -0.6}, "C 2p": {"electrons_per_atom": 3.5, "centre_eV": -2.41, "lower_mark_eV": -3.7, "upper_mark_eV": -1.8}, "Bi 6s": {"electrons_per_atom": 1.8, "centre_eV": -11.44, "lower_mark_eV": -13.0, "upper_mark_eV": -7.8}, "Bi 6p": {"electrons_per_atom": 3.6, "centre_eV": -3.2, "lower_mark_eV": null, "upper_mark_eV": -1.1}}, "states_at_the_fermi_level_per_eV_per_atom": 0.28, "mean_states_per_eV_per_atom_in_ranges_from_the_fermi_level": {"−1.5 to 0 eV": 0.19, "−0.3 to 0 eV": 0.32, "0 to 0.3 eV": 0.28, "0 to 1.5 eV": 0.63}, "shares_at_the_fermi_level_percent": {"Sc 3d": 73, "Bi 6p": 21, "C 2p": 1, "Bi 6s": 1, "the rest": 4}, "states_at_the_fermi_level_per_eV_per_atom_of_its_element": {"Sc 3d": 0.41, "C 2p": 0.015, "Bi 6s": 0.011, "Bi 6p": 0.23}}, "ground_state": {"method": "r²SCAN", "program": "our DFT code", "energy_above_hull_meV_per_atom": 10, "magnetic_order": "none"}, "notes_on_the_results": {"notes": ["Part of Sc 3d lies far down, among the s bands, which pull its lower mark down to −7.7 eV, and can pull its centre too, which comes out at −2.55 eV, so neither is given as a value.", "Part of Bi 6p lies far down, among the s bands, which pull its lower mark down to −5.8 eV, so that isn't given as a value.", "Within 1.5 eV of the Fermi level the density of states, per eV and atom and averaged over about 0.1 eV, is highest (1.01) at the upper end of that range. Within 1.5 eV of the Fermi level it is lowest (0.13) at −1.10 eV.", "The remaining notes are on the crystal's structure and ground state.", "The crystal lies 10 meV per atom above another structure of this formula, one from OQMD in space group P6_3/mmc."]}, "run_times": {"this_property": ["Our DFT code, r²SCAN single point with density of states (4 atoms, 12×12×12 k-mesh, 22×22×22 k-mesh for the density of states): 12 s on 16 vCPUs (AMD EPYC)."]}}